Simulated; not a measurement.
{"formula": "CaSiCl", "space_group": "R-3m", "property": "refractive index and optical absorption", "method": {"name": "r²SCAN+rVV10 by independent particles, moved to HSE06's gap, without excitons, local fields, phonons or spin–orbit coupling", "program": "dft", "known_error": "In our tests on 54 crystals with direct gaps over 1.2 eV, it missed the refractive index measured below the gap by 3% on average, while Abbe numbers were about a quarter too high, and absorption near the edge was often only half the measured."}, "notes": ["Local fields would lower the index and the absorption most for light polarised perpendicular to its layers. In our tests on four layered semiconductors, that index less the one within the layers was 0.2 to 0.6 too high, so a large birefringence may be half the real one, and a small one many times too small or of the wrong sign.", "Coordinates of k are in the reciprocal axes of the conventional cell."], "caution": "The crystal's structure or ground state is in some doubt; see the notes after the results.", "structure": {"cell": {"a": 3.921, "c": 32.597}, "sites": [["Ca", "6c", 0, 0, 0.0763], ["Si", "6c", 0, 0, 0.347], ["Cl", "6c", 0, 0, 0.2119]], "relaxed_in": "r²SCAN+rVV10", "starting_structure": "a calculated one from the Alexandria database"}, "values": {"refractive_index_at_long_wavelengths": 2.73, "electronic_permittivity": 7.44, "refractive_index_at_589_nm": 3.11, "refractive_index_at_589_nm_by_polarisation": {"across c": 3.3, "along c": 2.71}, "birefringence_at_long_wavelengths": 0.413, "birefringence_at_589_nm": 0.595, "abbe_number": null, "onset_of_direct_absorption_at_1_per_μm_eV": 1.81, "onset_above_band_gap_eV": 1.32, "onset_of_direct_absorption_at_10_per_μm_eV": 1.97, "direct_absorption_at_589_nm_per_μm": 12, "efficiency_of_an_ideal_solar_cell_0.5_μm_thick_by_direct_absorption_percent": 3.6}, "ground_state": {"method": "r²SCAN+rVV10", "program": "dft", "energy_above_hull_meV_per_atom": 56, "magnetic_order": "none"}, "notes_on_the_results": {"notes": ["Every transition is moved up by 0.34 eV, which makes the least direct gap 1.81 eV, as in HSE06. The band gap in HSE06 is 0.49 eV, and without phonons nothing is absorbed between the two.", "The transition across r²SCAN+rVV10's least direct gap, at a point near k = (0, 0.18, 0.34), is weak: its Kane energy 2|p|²/m is 0.25 eV, as a mean over polarisations (0.37 across c and 0.00 along c). The first transition at that point whose mean Kane energy is 1 eV or more lies 1.18 eV higher.", "The polarisations' onsets lie close together: their spread, from where one reaches 1 per μm to where all do, is 0.07 eV.", "Up to 9 eV, the mean ε₂, smoothed by 0.1 eV, has peaks of 3.2 at 2.1 eV, 21 at 3.7 eV, 8.3 at 6.0 eV and 2.9 at 7.2 eV.", "Light of 589 nm lies above the direct gap, so the index there is the real part of a complex one, which we haven't tested and which can change fast with the wavelength. The mean index doesn't rise from 656 nm to 486, where it is 3.40 and 3.13, so it has no Abbe number.", "Sunlight (AM1.5G) offers 66.8 mA/cm² above the band gap of 0.49 eV, of which a film 500 nm thick on a mirror, with no reflection at its front, absorbs 19.2 by direct transitions. With only the radiative loss of a perfect absorber with that gap, a film's efficiency would be 3.6%. With so indirect a gap a real film also absorbs with a phonon's help, as silicon does, and could be far more efficient.", "The onsets share the error of HSE06's gap. In our tests on 27 semiconductors to which it gave under 1 eV, HSE06 missed the measured gap by 0.2 eV on average.", "The remaining notes are on the crystal's structure and ground state.", "In r²SCAN+rVV10, a gap as narrow as this crystal's is often half the real one, or less."]}, "run_times": {"this_property": ["HSE06 single point with band energies, 2 runs (6 atoms, 98 k-points): 12 s (bands at 4 k-points) and 12 s (bands at 1 k-point) on 16 vCPUs (Intel Xeon).", "r²SCAN+rVV10 single point with independent-particle optics (6 atoms, 338 k-points, 169-point k-mesh for the optics, 59 bands, k·p interpolation between the k-points): 40 s on 4 vCPUs (Intel Xeon).", "r²SCAN+rVV10 single point with independent-particle optics (6 atoms, 338 k-points, 1 k-point for the optics, 20 empty bands): 24 s on 4 vCPUs (Intel Xeon).", "Together these used 11 vCPU-minutes."]}}